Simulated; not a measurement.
{"formula": "SmSF", "space_group": "P4/nmm", "property": "phonon spectrum", "method": {"name": "harmonic phonons by finite displacements in r²SCAN", "program": "Our DFT code for the forces and phonopy 4.13 for the interpolation, with our own scripts for the force constants and sums", "known_error": "In our tests of r²SCAN on insulators without moments, the highest optical frequency at Γ, without any longitudinal shift, was typically 1.3% from the measured one (91 crystals) and the entropy at 298 K 1.2% (62), with nine in ten within about 6 and 4%, but one soft polar mode was 30% too low."}, "notes": ["The force constants are from frozen waves at 12 distinct wavevectors, on a superlattice that is at least 13 Å across.", "The LO–TO splitting is from Born charges and ε∞ found by perturbation theory in our DFT code with r²SCAN.", "The optical frequencies at Γ are without the shift of the longitudinal modes.", "The sums over the modes are given whether or not the crystal survives to each temperature, and leave out anharmonicity and thermal expansion.", "The sums also lack the part of the 4f electrons that are held in the core.", "An instability between the calculated wavevectors could be missed, as could a weak one to a uniform strain.", "The Debye temperature is that of a Debye spectrum with the same mean frequency, and can lie far from the usual one, which rests on the sound waves.", "The dispersion's lines are in the reciprocal axes of the conventional cell, and run from Γ up to the wave that doubles the primitive cell. A point with * is interpolated, which is least sure for the lowest branches, and can make a real mode imaginary. At ζ = 0 the longitudinal modes have their shift for that direction.", "Our tests of these vibrations against measurement had no crystal with a partly filled 4f shell in the core.", "The remaining notes are on the crystal's structure and ground state.", "Sm is calculated as trivalent, with its 4f electrons held in the core, so their moment and levels are left out. Its PAW file is pslibrary's, regenerated with an added f projector that was set by agreement with VASP.", "Sm's empty 4f level may really lie below the conduction band, and narrow the gap.", "The gap in r²SCAN is typically 20 to 30% too narrow, by our tests."], "structure": {"origin_choice": 2, "cell": {"a": 3.875, "c": 6.878}, "sites": [["Sm", "2c", 0.25, 0.25, 0.2274], ["S", "2c", 0.25, 0.25, 0.6473], ["F", "2a", 0.75, 0.25, 0]], "relaxed_in": "r²SCAN", "starting_structure": "a measured one from the Crystallography Open Database"}, "values": {"has_imaginary_modes": false, "highest_frequency_cm-1": 421, "optical_frequencies_at_gamma_cm-1": [92, 92, 165, 200, 206, 206, 216, 216, 252, 252, 273, 277, 314, 314, 360], "highest_longitudinal_frequency_at_gamma_cm-1": 416, "frequencies_at_zone_boundary_cm-1": {"Z": [62, 62, 70, 70, 106, 122, 207, 207, 208, 208, 256, 256, 274, 274, 302, 314, 314, 421], "R": [92, 92, 99, 99, 173, 173, 197, 197, 226, 226, 255, 255, 276, 276, 319, 319, 332, 332], "A": [95, 95, 121, 121, 152, 152, 187, 187, 227, 227, 230, 230, 258, 258, 308, 308, 354, 354], "M": [97, 97, 116, 116, 153, 153, 187, 187, 208, 208, 247, 247, 283, 283, 299, 299, 350, 350], "X": [98, 98, 110, 110, 161, 161, 217, 217, 230, 230, 250, 250, 274, 274, 308, 308, 337, 337]}, "dispersion_cm-1": {"(ζ, 0, 0)": {"ζ = 0": [0, 0, 0, 92, 92, 165, 200, 206, 214, 216, 252, 252, 273, 277, 314, 314, 339, 360], "ζ = 1/8*": [32, 36, 57, 93, 106, 160, 201, 207, 215, 221, 251, 252, 272, 279, 311, 314, 339, 359], "ζ = 1/4": [62, 66, 97, 107, 134, 147, 205, 212, 217, 236, 246, 251, 265, 290, 303, 313, 336, 354], "ζ = 3/8*": [87, 87, 100, 129, 144, 156, 212, 218, 220, 239, 249, 255, 257, 290, 302, 310, 333, 347], "ζ = 1/2": [98, 98, 110, 110, 161, 161, 217, 217, 230, 230, 250, 250, 274, 274, 308, 308, 337, 337]}, "(ζ, ζ, 0)": {"ζ = 0": [0, 0, 0, 92, 92, 165, 200, 206, 214, 216, 252, 252, 273, 277, 314, 314, 339, 360], "ζ = 1/8*": [44, 45, 81, 104, 108, 155, 202, 203, 215, 227, 244, 258, 278, 280, 302, 320, 336, 357], "ζ = 1/4": [76, 81, 127, 127, 131, 142, 197, 210, 212, 231, 232, 259, 274, 288, 295, 327, 334, 342], "ζ = 3/8*": [91, 106, 107, 128, 146, 154, 191, 209, 213, 216, 232, 237, 280, 290, 296, 317, 341, 346], "ζ = 1/2": [97, 97, 116, 116, 153, 153, 187, 187, 208, 208, 247, 247, 283, 283, 299, 299, 350, 350]}, "(0, 0, ζ)": {"ζ = 0": [0, 0, 0, 92, 92, 165, 206, 206, 216, 216, 252, 252, 273, 277, 302, 314, 314, 416], "ζ = 1/8*": [18, 18, 31, 90, 90, 161, 206, 206, 215, 215, 253, 253, 273, 276, 302, 314, 314, 417], "ζ = 1/4*": [35, 35, 60, 85, 85, 152, 206, 206, 212, 212, 254, 254, 273, 275, 302, 314, 314, 419], "ζ = 3/8*": [51, 51, 78, 78, 88, 137, 206, 206, 210, 210, 255, 255, 274, 274, 302, 314, 314, 420], "ζ = 1/2": [62, 62, 70, 70, 106, 122, 207, 207, 208, 208, 256, 256, 274, 274, 302, 314, 314, 421]}}, "density_of_states": {"bin_width_cm-1": 25, "percent_of_modes": [0, 1, 2, 11, 9, 4, 7, 4, 17, 8, 11, 6, 9, 10, 2, 0, 0]}, "mean_frequency_cm-1": 215, "mean_frequency_by_element_cm-1": {"Sm": 125, "S": 250, "F": 271}, "debye_temperature_of_the_mean_frequency_K": 413, "widest_gap_cm-1": 12, "branch_groups": [{"branches": 6, "range_cm-1": [0, 173], "kinetic_energy_percent": {"Sm": 91}}, {"branches": 12, "range_cm-1": [185, 421], "kinetic_energy_percent": {"F": 48, "S": 47}}], "zero_point_energy_meV_per_atom": 40.1, "vibrational_free_energy_meV_per_atom": {"50 K": 40, "100 K": 37, "200 K": 23, "298 K": -1, "600 K": -116, "1000 K": -327}, "vibrational_entropy_J_per_K_mol_atoms": {"50 K": 1.9, "100 K": 7.6, "200 K": 19.1, "298 K": 27.7, "600 K": 44.2, "1000 K": 56.8}, "isochoric_heat_capacity_J_per_K_mol_atoms": {"50 K": 4.5, "100 K": 12.4, "200 K": 20.2, "298 K": 22.6, "600 K": 24.3, "1000 K": 24.7}, "isochoric_specific_heat_at_298_K_J_per_g_K": 0.336, "mean_on_site_force_constant_N_per_m": {"Sm": 159, "S": 124, "F": 86}, "rms_displacement_along_one_axis_at_298_K_Å": {"Sm": 0.069, "S": 0.075, "F": 0.088}, "rms_displacement_along_one_axis_at_0_K_Å": {"Sm": 0.032, "S": 0.048, "F": 0.059}, "rms_displacement_by_axis_at_298_K_Å": {"Sm": {"c": 0.074, "perpendicular to c": 0.067}, "S": {"c": 0.077, "perpendicular to c": 0.074}, "F": {"c": 0.084, "perpendicular to c": 0.09}}}, "ground_state": {"method": "r²SCAN", "program": "our DFT code", "energy_above_hull_meV_per_atom": 0, "magnetic_order_without_4f_moments": "none"}, "notes_on_the_results": {"notes": ["The zone's boundary is listed only where a wave doubles the cell. The softest mode there has 85% of its kinetic energy on Sm, and moves the atoms mostly perpendicular to c."]}, "run_times": {"this_property": ["Our DFT code, r²SCAN single point, 7 runs (6 atoms, 256 k-points): 7 to 19 s each on 4 vCPUs (AMD EPYC), summing to 1.7 min.", "Our DFT code, r²SCAN single point, 31 runs: from 10 s (12 atoms, 128 k-points) to 26 s (24 atoms, 64 k-points) on 16 vCPUs (AMD EPYC), summing to 9.3 min.", "Our DFT code, r²SCAN DFPT permittivity and Born charges with their ground state (6 atoms, 150 k-points, 600-point k-mesh for the field's response in a reduced basis, 1,152-point k-mesh for the sum of the electric susceptibility): 82 s on 4 vCPUs (AMD EPYC).", "phonopy, phonon spectrum and thermal properties from given force constants (6 atoms): 1 s on 4 vCPUs (Intel Xeon).", "phonopy, phonon density of states from given force constants (6 atoms): 1 s on 4 vCPUs (Intel Xeon).", "phonopy, phonon dispersion from given force constants (6 atoms): 2 s on 4 vCPUs (Intel Xeon).", "Together these used 2.7 vCPU-hours."]}}